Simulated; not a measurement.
{"material": "amorphous Sb₃₃As₁₇Se₅₀", "family": "infrared chalcogenide glasses", "design": {"base": "Se", "second": "Sb", "second_percent": 33, "third": "As", "third_percent": 17, "fourth": null, "fourth_percent": 0}, "nominal_atomic_percent": {"As": 17.0, "Sb": 33.0, "Se": 50.0}, "method": "One cell of this glass, which learned potentials quenched from the melt and DFT then relaxed. One cell's values scatter about the glass's. The melts were cooled under a load, which was chosen to bring six trial glasses near their measured densities. So fast a quench leaves more disorder than a real glass has, and the composition may really crystallise or unmix. VASP then calculated the cells in r²SCAN+rVV10 at one k-point, without spin. A cell counts as relaxed if no force is over 0.15 eV/Å. A learned potential proposes how the ions follow a strain or a field, and directions in which it slides are pinned. That can leave one cell's modulus a fifth too high. The moduli are Voigt's averages, an upper bound. Neighbours are counted within 0.4 Å of the sum of their covalent radii but not across four-membered rings, and their means are over the atoms. The mean bond length averages each kind of bond's median. The formation energy is from the elements' crystals and molecules, whose runs had their own cutoff and k-meshes, with no correction. The electrons' responses are plain r²SCAN's. The spectrum is of independent electrons on a finer mesh, with the empty bands raised by HSE06's shift. Tauc's line is fitted where α is 100,000 to 400,000 per cm. The index is at 1550 nm, from that spectrum alone. The index leaves out the defects' absorption, below the Tauc gap or under 0.25 eV in r²SCAN. A nearly gapless cell's index can be a fifth from the others'.", "check_against_measurements": {"summary": "Against measurements on chalcogenide films and glasses, this method's mean error, and its root-mean-square error in a change, were: density 3% low and 4% (32 cases, and 1 with no value); Young's modulus 14% low and 20% (32 cases); index 7% high and 11% (18 cases); dielectric constant κ 4% high and 24% (8 cases, and 2 with no value); Tauc gap 22% low and 29% (27 cases). Over amorphous materials of all sorts, they were 1% high and 2% for 50 bond lengths, and 1% high and 13% for 53 coordination numbers. Between like materials the Tauc gap did no better than predicting no change. There were too few cases to judge dielectric constant κ. No formation energy or thermal conductivity was compared.", "properties": {"density": {"bar": "met", "least_change_taken_as_resolved": "10%"}, "Young's modulus": {"bar": "missed, with an error in a change of 20%, against a bar of 13% and 44% for predicting no change", "least_change_taken_as_resolved": "22%"}, "refractive index": {"bar": "missed, with an error in a change of 11%, against a bar of 3.5% and 22% for predicting no change", "least_change_taken_as_resolved": "13%"}, "mean bond length": {"bar": "missed, with an error in a change of 2.7% among films, against a bar of 2% and 22% for predicting no change", "least_change_taken_as_resolved": "4%"}, "mean coordination number": {"bar": "missed, with an error in a change of 13% (15% among films), against a bar of 10% and 69% for predicting no change", "least_change_taken_as_resolved": "17%"}}, "failed": {"Tauc gap, between like materials": "an error in a change of 29%, against a bar of 9% and 24% for predicting no change"}}, "atoms_in_the_cell": {"As": 17, "Sb": 33, "Se": 50}, "density_g_per_cm3": 5.187, "youngs_modulus_gpa": 20.747, "mean_coordination": 2.62, "mean_bond_length_angstrom": 2.622, "formation_energy_ev_per_atom": -0.113, "bulk_modulus_gpa": 17.587, "shear_modulus_gpa": 7.959, "failures": [], "structure_from_the_learned_potential": {"cubic_cell_side_angstrom": 14.326, "positions_angstrom": {"As": [[4.295, 7.207, 5.089], [13.324, 9.14, 1.841], [3.969, 10.753, 3.525], [5.364, 6.118, 1.621], [12.749, 2.616, 10.064], [10.308, 11.355, 13.135], [6.116, 14.062, 7.692], [11.106, 12.264, 6.633], [8.443, 3.721, 7.9], [4.618, 13.474, 9.62], [13.209, 0.189, 10.474], [6.203, 11.608, 10.108], [7.525, 12.084, 8.021], [8.189, 13.018, 10.191], [12.148, 10.688, 4.986], [0.118, 0.446, 12.649], [5.095, 6.568, 13.514]], "Sb": [[12.051, 8.307, 6.196], [3.349, 9.603, 11.755], [12.371, 5.699, 10.099], [7.397, 7.827, 1.301], [8.024, 2.341, 5.614], [5.645, 10.226, 1.257], [4.371, 13.037, 5.989], [0.075, 8.907, 8.979], [5.569, 8.727, 8.293], [0.028, 3.068, 12.16], [0.99, 12.694, 7.732], [12.928, 3.9, 2.348], [1.096, 2.423, 8.024], [10.002, 11.061, 10.425], [0.771, 6.121, 14.234], [12.042, 0.329, 13.892], [3.965, 12.997, 12.897], [12.949, 8.942, 13.438], [5.585, 2.386, 12.808], [6.808, 0.018, 1.368], [10.767, 0.344, 3.477], [4.962, 4.434, 7.806], [9.061, 6.205, 4.414], [0.514, 5.875, 5.547], [2.37, 0.885, 1.136], [7.14, 4.046, 1.637], [11.874, 2.797, 7.013], [10.043, 10.791, 3.298], [10.325, 2.722, 11.34], [4.083, 2.25, 4.266], [14.163, 12.18, 3.979], [9.239, 7.449, 8.728], [3.368, 5.717, 10.042]], "Se": [[3.336, 7.781, 7.279], [8.216, 9.088, 10.489], [4.41, 2.581, 0.993], [5.738, 0.255, 4.269], [6.587, 3.093, 9.285], [3.631, 4.862, 12.577], [3.016, 8.578, 3.601], [11.601, 12.545, 2.126], [7.588, 8.352, 3.808], [2.172, 2.469, 10.331], [7.016, 6.741, 7.364], [1.32, 10.961, 5.853], [2.867, 5.35, 4.525], [0.769, 10.754, 1.971], [3.452, 8.325, 14.085], [3.877, 13.087, 1.169], [3.308, 11.679, 8.632], [7.675, 11.876, 1.714], [12.668, 11.712, 13.1], [9.349, 5.468, 1.908], [7.432, 4.109, 13.2], [11.563, 5.399, 7.552], [9.68, 9.171, 6.775], [7.017, 0.19, 13.074], [12.646, 6.182, 13.472], [10.994, 14.117, 11.289], [0.877, 3.802, 1.128], [0.208, 7.104, 2.264], [9.209, 1.221, 1.557], [12.599, 14.066, 6.205], [5.719, 11.049, 12.992], [1.165, 8.102, 11.193], [14.062, 3.562, 4.756], [12.05, 8.326, 9.996], [3.611, 2.059, 7.005], [5.345, 7.395, 10.529], [9.804, 1.787, 8.381], [13.002, 1.264, 2.233], [6.573, 4.193, 4.536], [11.492, 7.159, 3.952], [1.83, 11.532, 12.639], [5.595, 10.833, 5.297], [13.735, 11.409, 9.331], [10.387, 9.045, 13.829], [10.034, 5.393, 11.107], [11.765, 2.988, 13.579], [10.399, 3.274, 4.835], [9.155, 12.539, 5.079], [1.003, 5.018, 7.963], [1.957, 0.766, 3.675]]}}, "structure_relaxed_by_dft": {"cubic_cell_side_angstrom": 14.355, "positions_angstrom": {"As": [[4.38, 7.243, 5.165], [13.368, 9.224, 1.925], [3.923, 10.743, 3.403], [5.454, 6.124, 1.683], [12.423, 2.522, 10.134], [10.146, 11.488, 13.049], [6.33, 13.892, 7.447], [11.351, 12.15, 6.665], [8.418, 3.577, 7.857], [4.823, 13.658, 9.409], [12.407, 0.01, 10.799], [6.46, 11.902, 10.176], [7.377, 11.673, 7.879], [8.594, 12.962, 9.587], [12.355, 10.659, 4.907], [13.892, 0.45, 12.768], [5.117, 6.437, 13.588]], "Sb": [[12.17, 8.29, 6.205], [3.47, 9.464, 11.756], [12.384, 5.675, 10.076], [7.541, 7.798, 1.269], [8.143, 2.25, 5.509], [5.759, 10.231, 1.257], [4.328, 13.054, 5.913], [0.261, 8.95, 8.94], [5.532, 8.539, 8.482], [14.112, 3.047, 12.128], [1.067, 12.775, 7.709], [13.081, 4.103, 2.401], [1.082, 2.404, 8.127], [10.071, 10.863, 10.419], [0.71, 6.258, 14.245], [11.576, 0.691, 14.171], [4.106, 12.924, 12.85], [12.956, 9.045, 13.523], [5.599, 2.36, 12.838], [6.828, 0.008, 1.415], [11.012, 0.379, 3.665], [4.825, 4.191, 7.985], [9.123, 6.306, 4.483], [0.663, 5.91, 5.554], [2.429, 0.92, 0.974], [7.213, 4.064, 1.637], [11.913, 2.846, 7.035], [10.188, 10.87, 3.306], [10.04, 2.992, 11.401], [4.212, 2.27, 4.028], [14.307, 12.293, 3.97], [9.241, 7.426, 8.715], [3.212, 5.37, 10.266]], "Se": [[3.307, 7.725, 7.275], [8.118, 9.092, 10.438], [4.519, 2.603, 1.14], [5.798, 0.262, 4.187], [6.596, 2.826, 9.271], [3.519, 4.744, 12.877], [3.085, 8.53, 3.587], [11.736, 12.657, 2.126], [7.688, 8.432, 3.765], [1.967, 2.475, 10.556], [7.06, 6.717, 7.377], [1.402, 10.999, 5.854], [2.997, 5.342, 4.554], [0.79, 10.878, 1.933], [3.57, 8.324, 14.147], [3.922, 13.131, 1.071], [3.512, 11.795, 8.507], [7.737, 11.931, 1.812], [12.468, 11.87, 12.714], [9.399, 5.575, 1.939], [7.332, 4.194, 13.132], [11.434, 5.388, 7.591], [9.765, 9.114, 6.685], [7.119, 0.269, 13.114], [12.553, 6.37, 13.708], [10.217, 0.095, 11.818], [0.972, 3.961, 1.115], [0.27, 7.219, 2.313], [9.093, 1.3, 2.083], [12.861, 13.999, 6.393], [5.917, 11.043, 13.094], [1.277, 8.063, 11.19], [14.197, 3.619, 4.753], [12.252, 8.33, 9.916], [3.491, 2.042, 7.063], [5.297, 7.029, 10.589], [9.848, 1.632, 8.19], [13.045, 1.461, 2.161], [6.591, 4.096, 4.404], [11.57, 7.149, 3.963], [1.983, 11.453, 12.592], [5.561, 10.888, 5.129], [13.956, 11.427, 9.363], [10.414, 9.194, 13.939], [10.077, 5.725, 11.201], [11.256, 3.263, 13.706], [10.487, 3.319, 4.803], [9.386, 12.6, 5.18], [0.92, 5.024, 8.022], [1.987, 0.788, 3.477]]}}, "run_times": ["melt and quench on a learned NEP in LAMMPS, and an anneal on PET-MAD-S 1.6, 6 runs (100 atoms): 1,118 to 1,229 s each on 4 vCPUs (AMD EPYC).", "r²SCAN+rVV10 relaxation in VASP, 6 runs (100 atoms): 502 to 1,097 s each on 16 vCPUs (AMD EPYC, Intel Xeon).", "r²SCAN response to a field in VASP, 4 runs (100 atoms): 1,803 to 2,129 s each on 16 vCPUs (AMD EPYC).", "r²SCAN+rVV10 force constants in VASP, 4 runs (100 atoms): 395 to 721 s each on 16 vCPUs (AMD EPYC, Intel Xeon).", "r²SCAN+rVV10 elastic constants in VASP, 6 runs (100 atoms): 589 to 1,351 s each on 16 vCPUs (AMD EPYC, Intel Xeon).", "HSE06 levels in VASP, 4 runs (100 atoms): 157 to 223 s each on 16 vCPUs (AMD EPYC, Intel Xeon).", "r²SCAN optical spectrum in VASP, 4 runs (100 atoms): 370 to 749 s each on 16 vCPUs (AMD EPYC, Intel Xeon)."]}